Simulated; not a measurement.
{"formula": "CaPd12Sn3", "space_group": "P4/mmm", "property": "electric field gradients and quadrupole couplings", "method": {"name": "r²SCAN", "program": "our DFT code", "known_error": "In our tests on 74 crystals, 83 quadrupole couplings of various elements lay typically 10% from the measured ones, and within 25% four times in five, though small ones can be far off."}, "notes": ["The gradients are for atoms at rest. Vzz is the tensor's principal value of largest size. A coupling is the size of eQVzz/h, for the isotope's tabulated quadrupole moment Q (Stone, IAEA, INDC(NDS)-0833, 2021). A site's number counts its element's sites in the structure's order.", "Spin–orbit coupling is left out, which can move the gradients at and beside Sn. In our tests it moved some heavy elements' by next to nothing, and Bi's in Bi₂Se₃ by over half."], "caution": "Some of these results are doubtful; see the notes after them.", "structure": {"cell": {"a": 4.034, "c": 16.021}, "sites": [["Ca", "1a", 0, 0, 0], ["Pd", "1c", 0.5, 0.5, 0], ["Pd", "1d", 0.5, 0.5, 0.5], ["Pd", "2h", 0.5, 0.5, 0.2539], ["Pd", "4i", 0, 0.5, 0.1325], ["Pd", "4i", 0, 0.5, 0.3764], ["Sn", "1b", 0, 0, 0.5], ["Sn", "2g", 0, 0, 0.2519]], "relaxed_in": "r²SCAN", "starting_structure": "a calculated one from the Alexandria database"}, "values": {"sites": {"Ca": {"Vzz_1e21_V_per_m2": 0.25, "asymmetry": 0.0, "Vzz_axis": "along c", "isotope": "43Ca", "quadrupole_coupling_size_MHz": 0.245, "highest_NQR_line_MHz": 0.052}, "Pd1": {"Vzz_1e21_V_per_m2": -10.9, "asymmetry": 0.0, "isotope": "105Pd", "quadrupole_coupling_size_MHz": 175, "highest_NQR_line_MHz": 52.4}, "Pd2": {"Vzz_1e21_V_per_m2": -7.93, "asymmetry": 0.0, "isotope": "105Pd", "quadrupole_coupling_size_MHz": 127, "highest_NQR_line_MHz": 38.0}, "Pd3": {"Vzz_1e21_V_per_m2": -6.59, "asymmetry": 0.0, "isotope": "105Pd", "quadrupole_coupling_size_MHz": 105, "highest_NQR_line_MHz": 31.6}, "Pd4": {"Vzz_1e21_V_per_m2": -7.44, "asymmetry": 0.22, "isotope": "105Pd", "quadrupole_coupling_size_MHz": 119, "highest_NQR_line_MHz": 35.3}, "Pd5": {"Vzz_1e21_V_per_m2": -8.04, "asymmetry": 0.02, "isotope": "105Pd", "quadrupole_coupling_size_MHz": 128, "highest_NQR_line_MHz": 38.5}, "Sn1": {"Vzz_1e21_V_per_m2": -0.28, "asymmetry": 0.0}, "Sn2": {"Vzz_1e21_V_per_m2": -1.68, "asymmetry": 0.0}}}, "ground_state": {"method": "r²SCAN", "program": "our DFT code", "energy_above_hull_meV_per_atom": 17, "magnetic_order": "none"}, "notes_on_the_results": {"notes": ["At Ca, a coarser mesh of k-points changes the gradient by 10%.", "The gradient at Pd1, Pd2, Pd3, Pd4 and Pd5 is what is left of large parts that cancel. In our repeats of gradients over 0.3 × 10²¹ V/m² that passed our other checks, our DFT code's and VASP's sizes differed by over a quarter at 3 of 36 sites of Pd and 12 of 55 of Pt.", "At Pd1, Pd2, Pd3, Pd4, Pd5, Sn1 and Sn2, a coarser mesh of k-points may change the gradient by up to a quarter, or by 0.04 × 10²¹ V/m² where it is small."]}, "run_times": {"this_property": ["Our DFT code, r²SCAN single point with electric field gradients (16 atoms, 726 k-points): 29 s on 16 vCPUs (Intel Xeon).", "Our DFT code, r²SCAN single point with electric field gradients (16 atoms, 324 k-points): 51 s on 4 vCPUs (Intel Xeon).", "Together these used 11 vCPU-minutes."]}}